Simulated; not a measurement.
{"formula": "Y6Au2C", "space_group": "P2_1/c", "property": "orbital make-up of the electronic states", "method": {"name": "r²SCAN, with Löwdin's projections of the states", "program": "our DFT code", "known_error": "In our tests on 61 crystals, our DFT code and VASP agreed within 0.05 eV on a centre and 1 point on a share nine times in ten, but another choice of orbitals often changes a share by 10 to 60% of itself, and typically moves a centre by 0.1 eV, or by 0.3 for an early metal's d and 0.7 for a metal's p."}, "notes": ["Our DFT code projects the states on free atoms' orbitals, made orthogonal by Löwdin's method, and our own script averages over energy, so counts and shares are approximate.", "A shell's centre is the mean energy of the middle 80% of its filled states, over all its element's atoms, and its marks are the means around their 10% and 90% points. Its count includes its share of the bonds, so a formally empty shell has one too.", "Energies are from the Fermi level, and states are counted down to −12 eV, or −17 for Y 4d and C 2p. A shell may have gaps between its marks, so its centre is a mean and needn't be a level. Weight in a distant band can pull a mark far out, and the centre too.", "Densities of states are of both spins, and are converged to about 5%, except beside narrow peaks and in dips. Those at the Fermi level are averaged over about 0.1 eV, so beside a steep edge they take in its tail.", "The rest of the states lies in shells that aren't named, such as most elements' outer s, or in no orbital, as between the atoms. Most metals' empty p shells aren't projected on, so their neighbours' counts and shares take in part of that weight.", "The d shell of Y is wide enough to take in part of the neighbours' states, so its weight in the filled states and at the Fermi level can be too high.", "These states are calculated without spin–orbit coupling, which would split Au 5d."], "values": {"filled_shells": {"Y 4d": {"electrons_per_atom": 2.0, "centre_eV": -1.65, "lower_mark_eV": null, "upper_mark_eV": -0.2}, "Au 5d": {"electrons_per_atom": 9.5, "centre_eV": -4.97, "lower_mark_eV": -5.1, "upper_mark_eV": -4.8}, "C 2p": {"electrons_per_atom": 3.4, "centre_eV": -2.28, "lower_mark_eV": -2.9, "upper_mark_eV": -0.9}}, "states_at_the_fermi_level_per_eV_per_atom": 1.13, "mean_states_per_eV_per_atom_in_ranges_from_the_fermi_level": {"−1.5 to 0 eV": 0.79, "−0.3 to 0 eV": 1.05, "0 to 0.3 eV": 0.73, "0 to 1.5 eV": 0.83}, "shares_at_the_fermi_level_percent": {"Y 4d": 77, "C 2p": 2, "Au 5d": 2, "the rest": 20}, "states_at_the_fermi_level_per_eV_per_atom_of_its_element": {"Y 4d": 1.3, "Au 5d": 0.082, "C 2p": 0.22}}, "structure": {"cell": {"a": 6.697, "b": 7.024, "c": 11.757, "beta": 123.94}, "sites": [["Y", "4e", 0.1346, 0.0243, 0.2407], ["Y", "4e", 0.2476, 0.7127, 0.0542], ["Y", "4e", 0.3445, 0.1973, 0.0531], ["Au", "4e", 0.2808, 0.0685, 0.7516], ["C", "2a", 0, 0, 0]], "relaxed_in": "r²SCAN", "starting_structure": "a calculated one from the Alexandria database"}, "ground_state": {"method": "r²SCAN", "program": "our DFT code", "energy_above_hull_meV_per_atom": 5, "magnetic_order": "none"}, "notes_on_the_results": {"notes": ["Part of Y 4d lies far down, among the s bands, which pull its lower mark down to −5.2 eV, so that isn't given as a value.", "Within 1.5 eV of the Fermi level the density of states, per eV and atom and averaged over about 0.1 eV, is highest (1.42) at +1.35 eV. Within 1.5 eV of the Fermi level it is lowest (0.097) at +0.40 eV."]}, "run_times": {"this_property": ["Our DFT code, r²SCAN single point with density of states (18 atoms, 120 k-points, 700-point k-mesh for the density of states): 99 s on 16 vCPUs (AMD EPYC)."]}}